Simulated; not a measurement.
{"formula": "Co2V3W(PO4)6", "space_group": "P1", "property": "Bader charges", "method": {"name": "r²SCAN+U (U = 2.3 eV on Co, 1 eV on V and 3 eV on W), with Bader's analysis of the density", "program": "our DFT code", "known_error": "In our tests on over 100 crystals, our DFT code's and VASP's mean charges of an element differed by 0.01 e in the median, and by about 0.3 e at most, in perchlorates, where our DFT code's match a calculation with all the electrons."}, "notes": ["Sites are numbered by element in the order of the structure's list, and are given only where an element's atoms differ by 0.05 e or more.", "A Bader charge is not an oxidation state: in a salt it's usually smaller, and in an alloy it also counts how the atoms share the space.", "Our own script averages the atoms' charges, and gives any maximum of the density on a bond between two like atoms of a non-metal or metalloid to those atoms.", "The values leave out spin–orbit coupling.", "The remaining notes are on the crystal's structure and ground state.", "The gap in r²SCAN+U may be too narrow, but a U on Mo or W can also open a gap in a crystal that is really a metal.", "The magnetic orders were compared without spin–orbit coupling, which is strong on W, and can change which is lowest.", "r²SCAN+U can choose the wrong magnetic order, or give one to a crystal that really has none.", "With a U, an order of the d orbitals can distort a crystal far more than it really does."], "caution": "The crystal's structure or ground state is in some doubt; see the notes after the results.", "values": {"mean_charges_e": {"Co": 1.52, "V": 2.08, "W": 2.99, "P": 3.9, "O": -1.49}, "charges_of_unlike_sites_e": {"O1": -1.5, "O2": -1.44, "O3": -1.5, "O4": -1.51, "O5": -1.51, "O6": -1.5, "O7": -1.5, "O8": -1.5, "O9": -1.5, "O10": -1.5, "O11": -1.52, "O12": -1.52, "O13": -1.5, "O14": -1.5, "O15": -1.4, "O16": -1.51, "O17": -1.45, "O18": -1.51, "O19": -1.41, "O20": -1.5, "O21": -1.5, "O22": -1.45, "O23": -1.52, "O24": -1.41}, "mean_basin_volumes_Å3": {"Co": 10.9, "V": 7.8, "W": 9.7, "P": 2.8, "O": 15.1}}, "structure": {"cell": {"a": 8.423, "b": 8.502, "c": 8.523, "alpha": 60.55, "beta": 61.02, "gamma": 61}, "sites": [["Co", "1a", 0, 0, 0], ["Co", "1a", 0.4985, 0.5002, 0.4971], ["V", "1a", 0.1411, 0.1407, 0.1368], ["V", "1a", 0.3537, 0.359, 0.3565], ["V", "1a", 0.6406, 0.6386, 0.6378], ["W", "1a", 0.8532, 0.8562, 0.8533], ["P", "1a", 0.0434, 0.4521, 0.7448], ["P", "1a", 0.2515, 0.9564, 0.5345], ["P", "1a", 0.4482, 0.7448, 0.0422], ["P", "1a", 0.5366, 0.2522, 0.9538], ["P", "1a", 0.7443, 0.0448, 0.4484], ["P", "1a", 0.9532, 0.5371, 0.2493], ["O", "1a", 0.0533, 0.2588, 0.9077], ["O", "1a", 0.0858, 0.9337, 0.7355], ["O", "1a", 0.1099, 0.5082, 0.3096], ["O", "1a", 0.1811, 0.996, 0.3826], ["O", "1a", 0.2402, 0.4455, 0.5907], ["O", "1a", 0.2537, 0.9053, 0.0557], ["O", "1a", 0.3061, 0.1148, 0.5076], ["O", "1a", 0.3867, 0.1781, 0.99], ["O", "1a", 0.4078, 0.7592, 0.5563], ["O", "1a", 0.4426, 0.5883, 0.2385], ["O", "1a", 0.4997, 0.6782, 0.8862], ["O", "1a", 0.5057, 0.3054, 0.1122], ["O", "1a", 0.556, 0.4094, 0.7559], ["O", "1a", 0.5872, 0.2396, 0.4417], ["O", "1a", 0.6089, 0.8188, 0.9993], ["O", "1a", 0.6787, 0.8866, 0.4966], ["O", "1a", 0.7401, 0.0879, 0.9309], ["O", "1a", 0.7541, 0.5588, 0.4031], ["O", "1a", 0.8165, 0.0006, 0.6092], ["O", "1a", 0.8878, 0.4991, 0.6745], ["O", "1a", 0.907, 0.0582, 0.2566], ["O", "1a", 0.9348, 0.74, 0.0834], ["O", "1a", 0.9954, 0.3876, 0.177], ["O", "1a", 0.9965, 0.6125, 0.8167]], "relaxed_in": "r²SCAN+U (U = 2.3 eV on Co, 1 eV on V and 3 eV on W)", "starting_structure": "a calculated one from the Materials Project"}, "ground_state": {"method": "r²SCAN+U", "program": "our DFT code", "energy_above_hull_meV_per_atom": 28, "magnetic_order": "ferrimagnetic", "kind_of_order_is_decided_in_this_method": false}, "notes_on_the_results": {"notes": ["The remaining notes are on the crystal's structure and ground state.", "The crystal's relaxation began in space group R3 with 36 atoms in the primitive cell, and didn't keep that symmetry.", "The magnetic order is undecided, since the lowest states are too close to rank with confidence.", "The ground state's band edges weren't searched for again with spin–orbit coupling, so its gap with that may be too wide."]}, "run_times": {"this_property": ["Our DFT code, r²SCAN+U single point with Bader charges (36 atoms, 144 k-points, spin-polarised): 5.2 min on 16 vCPUs (AMD EPYC)."]}}